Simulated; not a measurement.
{"formula": "BaRhIrSb2", "space_group": "I-4m2", "property": "Bader charges", "method": {"name": "r²SCAN+rVV10, with Bader's analysis of the density", "program": "our DFT code", "known_error": "In our tests on over 100 crystals, our DFT code's and VASP's mean charges of an element differed by 0.01 e in the median, and by about 0.3 e at most, in perchlorates, where our DFT code's match a calculation with all the electrons."}, "notes": ["A Bader charge is not an oxidation state: in a salt it's usually smaller, and in an alloy it also counts how the atoms share the space.", "Our own script averages the atoms' charges, and gives any maximum of the density on a bond between two like atoms of a non-metal or metalloid to those atoms.", "Electrons between the atoms, as in an electride, count as an atom's unless the density has a maximum there.", "The values leave out spin–orbit coupling."], "values": {"mean_charges_e": {"Ba": 1.24, "Rh": -0.43, "Ir": -0.81, "Sb": 0.0}, "mean_basin_volumes_Å3": {"Ba": 27.4, "Rh": 19.6, "Ir": 23.2, "Sb": 26.2}}, "structure": {"cell": {"a": 4.228, "c": 13.704}, "sites": [["Ba", "2a", 0, 0, 0], ["Rh", "2c", 0, 0.5, 0.25], ["Ir", "2d", 0, 0.5, 0.75], ["Sb", "4e", 0, 0, 0.36]], "relaxed_in": "r²SCAN+rVV10", "starting_structure": "a calculated one from the Alexandria database"}, "ground_state": {"method": "r²SCAN+rVV10", "program": "our DFT code", "energy_above_hull_meV_per_atom": 58, "magnetic_order": "none"}, "run_times": {"this_property": ["Our DFT code, r²SCAN+rVV10 single point with Bader charges (5 atoms, 800 k-points): 24 s on 4 vCPUs (AMD EPYC)."]}}